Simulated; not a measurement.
{"formula": "BaSc2(SeO3)4", "space_group": "P-1", "property": "Seebeck coefficient against doping and temperature", "of": {"carriers": "electrons"}, "method": {"name": "Boltzmann equation at a constant relaxation time, on HSE06's bands with spin–orbit coupling, as our own script fitted them to its levels and r²SCAN's", "program": "The DFT code and BoltzTraP2 26.3.1"}, "notes": ["BoltzTraP2 interpolated the bands from 342 k-points that symmetry leaves distinct, and misses further points near the edges by about 1 meV.", "Each mass is that of one parabolic band with as many electrons and the same conductivity or Seebeck coefficient.", "The values without an axis are for grains of all orientations side by side. In so low a symmetry the axes are the conductivity's principal ones, which are found anew at each doping and temperature.", "While one sign of carrier conducts, the coefficient depends on how the relaxation time changes with energy, and not on its length. The second set of values has scattering in proportion to the density of states, which in doped crystals missed measurements by more, nearly always falling short, and sometimes had the wrong sign.", "Doping only moves the Fermi level in the static crystal's bands, which is crude at 10²¹ per cm³. Phonon drag and polarons are left out, and whether the crystal can be so doped or so heated isn't calculated.", "The remaining notes are on the crystal's structure and ground state.", "The gap in r²SCAN is typically 20 to 30% too narrow, by our tests."], "caution": "Some of these results are doubtful; see the notes after them.", "values": {"net_doping_per_cm3": [1e+18, 1e+19, 1e+20, 1e+21], "seebeck_coefficient_microvolt_per_K": {"300 K": [-710, -512, -315, -127], "600 K": [-768, -570, -372, -174], "900 K": [-802, -603, -405, -207]}, "seebeck_coefficient_with_scattering_by_density_of_states_microvolt_per_K": {"300 K": [-657, -459, -266, -107], "600 K": [-749, -551, -353, -164], "900 K": [-792, -594, -396, -202]}, "seebeck_coefficient_by_axis_microvolt_per_K": {"best conducting": {"300 K": [-723, -525, -329, -138], "600 K": [-772, -573, -375, -173], "900 K": [-796, -598, -399, -198]}, "second": {"300 K": [-701, -503, -306, -116], "600 K": [-760, -562, -364, -167], "900 K": [-797, -599, -401, -204]}, "third": {"300 K": [-698, -500, -303, -116], "600 K": [-774, -576, -378, -187], "900 K": [-822, -623, -425, -232]}}, "conductivity_over_relaxation_time_1e18_per_ohm_m_s": {"300 K": [0.0098, 0.098, 0.97, 8.3], "600 K": [0.0072, 0.072, 0.71, 6.4], "900 K": [0.0058, 0.058, 0.58, 5.4]}, "conductivity_over_relaxation_time_by_axis_1e18_per_ohm_m_s": {"best conducting": {"300 K": [0.013, 0.13, 1.3, 12], "600 K": [0.01, 0.1, 1.0, 9.3], "900 K": [0.0082, 0.082, 0.81, 7.6]}, "second": {"300 K": [0.011, 0.11, 1.0, 8.5], "600 K": [0.0072, 0.072, 0.71, 6.2], "900 K": [0.0057, 0.057, 0.56, 5.2]}, "third": {"300 K": [0.006, 0.06, 0.58, 4.6], "600 K": [0.0042, 0.042, 0.42, 3.7], "900 K": [0.0036, 0.036, 0.36, 3.4]}}, "fermi_level_above_the_conduction_band_bottom_eV": {"300 K": [-0.15, -0.09, -0.03, 0.04], "600 K": [-0.36, -0.24, -0.12, 0.01], "900 K": [-0.58, -0.41, -0.23, -0.03]}, "conductivity_mass_in_electron_masses": {"300 K": [2.9, 2.9, 2.9, 3.4], "600 K": [3.9, 3.9, 4.0, 4.4], "900 K": [4.8, 4.8, 4.9, 5.2]}, "seebeck_mass_in_electron_masses": {"300 K": [5.4, 5.4, 5.3, 4.8], "600 K": [4.2, 4.2, 4.2, 3.8], "900 K": [3.6, 3.6, 3.6, 3.4]}, "highest_power_factor_over_relaxation_time_1e10_W_per_m_K2_s": {"300 K": 15, "600 K": 20, "900 K": 23}, "doping_at_that_power_factor_per_cm3": {"300 K": 5e+20, "600 K": 8e+20, "900 K": 1e+21}, "seebeck_coefficient_at_that_power_factor_microvolt_per_K": {"300 K": -176, "600 K": -190, "900 K": -207}, "gap_of_these_bands_eV": 5.64}, "structure": {"cell": {"a": 5.374, "b": 7.079, "c": 7.975, "alpha": 85.67, "beta": 89.52, "gamma": 85}, "sites": [["Ba", "1a", 0, 0, 0], ["Sc", "1b", 0, 0, 0.5], ["Sc", "1e", 0.5, 0.5, 0], ["Se", "2i", 0.0063, 0.5479, 0.735], ["Se", "2i", 0.4766, 0.1992, 0.687], ["O", "2i", 0.0231, 0.7119, 0.5721], ["O", "2i", 0.16, 0.6424, 0.8936], ["O", "2i", 0.2459, 0.9359, 0.2999], ["O", "2i", 0.2744, 0.03, 0.6782], ["O", "2i", 0.2976, 0.4155, 0.2095], ["O", "2i", 0.4368, 0.241, 0.895]], "relaxed_in": "r²SCAN", "starting_structure": "a calculated one from the Open Quantum Materials Database"}, "ground_state": {"method": "r²SCAN", "program": "dft", "energy_above_hull_meV_per_atom": 0, "magnetic_order": "none"}, "notes_on_the_results": {"notes": ["The bands are r²SCAN's, corrected by a fit to HSE06's own levels at 49 k-points. Near the edges the fit misses a point that is left out of it by about 8 meV, on average.", "The bands have a gap of 5.64 eV, against a gap of 4.52 eV in r²SCAN with spin–orbit coupling.", "Within 0.3 eV of their bottom, the conduction bands have minima at a point near k = (−0.18, 0.38, 0.08) (2 valleys), at Γ (one valley), at the zone-boundary point k = (0.5, 0.5, 0) (one valley, 0.01 eV higher), at a point near k = (0.19, 0.37, −0.06) (2 valleys, 0.17 eV higher) and further off at other points. Here k is in the reciprocal axes of the conventional cell. Near the conduction band's bottom the fit misses one of HSE06's own levels by 46 meV, so a valley there may be only the fit's, and the electrons' masses and coefficients may be well off. Valleys with a barrier of under 15 meV between them count as one.", "The highest power factor is sought among the dopings of 10¹⁷ to 10²¹ per cm³ that give the coefficient the carriers' own sign, and leave the Fermi level within 0.5 eV of the gap. At 900 K it is still rising at one of those limits."], "on_the_method": {"known_error": "In our only tests with gaps over 1 eV in r²SCAN, on three oxides and TiCoSb, whose gaps reach 2.2 eV, it fell short of all 14 measured coefficients, typically by a third."}}, "run_times": {"this_property": ["r²SCAN+SOC single point with band energies, 7 runs (19 atoms, 36 k-points): from 17 s (bands at 7 k-points) to 59 s (bands at 64 k-points) on 16 vCPUs (AMD EPYC), summing to 5.1 min.", "Gaussian-process model of a hybrid's correction to the bands, 4 runs: 2 to 4 s each on 4 vCPUs (Intel Xeon), summing to 12 s.", "HSE06+SOC single point with band energies, 3 runs (19 atoms, 12 k-points, light settings): from 4.0 min (bands at 12 k-points) to 4.5 min (bands at 18 k-points) on 16 vCPUs (AMD EPYC), summing to 13 min.", "BoltzTraP2, band interpolation and Boltzmann transport (19 atoms, 18 bands, 342 irreducible k-points): 5 s on 4 vCPUs (Intel Xeon).", "BoltzTraP2, band interpolation and search for valleys (19 atoms, 18 bands, 342 irreducible k-points): 3 s on 4 vCPUs (Intel Xeon).", "Together these used 4.7 vCPU-hours."]}}